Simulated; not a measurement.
{"reaction": "[InMe2(NMe2)]2 → 2 InMe2(NMe2)", "what": "Splitting the dimer of (dimethylamido)dimethylindium, in the gas", "ligands": {"Me": "methyl", "NMe2": "dimethylamido"}, "about": "Each species is calculated as one uncharged molecule in vacuum, in its lowest form found, whatever its form in a real solid, liquid or vapour. Molecules are chosen to fill series, and some have never been made.", "series": ["Splitting the dimer of MMe2(NMe2), in the gas", "Splitting the dimer of In(NMe2)Z2, in the gas", "Splitting the dimer of InMe2Z, in the gas"], "method": {"program": "The DFT code, in Gaussian basis sets, with all electrons and scalar relativity (X2C).", "structures": "Shapes, conformers and spins were searched with the learned potential OrbMol-v2. The lowest few of each spin were then relaxed in PBE0-D3(BJ), which also gave the harmonic vibrations. That used x2c-TZVPPall on C and H, and the energies' basis on other atoms.", "energies": "Single points on those structures, each with a search for lower electronic states, in x2c-TZVPPall (quadruple zeta from K on) with added diffuse functions, and with no counterpoise correction. Open shells are unrestricted, and so is a singlet where that lowers it. Each species has the spin that is lowest in ωB97M-V, which is the main method. ωB97M(2) is a double hybrid.", "CCSD(T)": "On restricted Hartree–Fock orbitals, in x2c-TZVPPall, plus MP2's change on going to x2c-QZVPPall with added diffuse functions. Hf to Hg instead have cc-pwCVTZ-PP and cc-pwCVQZ-PP, with core potentials. The valence is correlated, with any shells just under it, and the rest is frozen. It isn't extrapolated to a complete basis.", "thermal_terms": "An ideal gas at 1 bar, of rigid rotors with PBE0-D3(BJ)'s unscaled harmonic vibrations. The entropy of modes under about 100 cm⁻¹ is damped by Grimme's formula. Only one conformer counts, so entropies and free energies of floppy molecules are rough. All the methods share these terms, and the spin–orbit shift.", "charges_and_bond_orders": "Intrinsic charges and spin populations come from the DFT code's own form of intrinsic atomic orbitals, and bond orders are Wiberg–Mayer indices in similar orbitals.", "spin_orbit_coupling": "Its shift is that of self-consistent two-component PBE0, in a triple-zeta basis with spin–orbit core potentials on heavy atoms. A light degenerate radical has its first-order lowering instead, and a free F, Cl or Br atom has its hydride's shift plus that lowering (an atom's from the DFT code's built-in PBE atom)."}, "check_against_measurements": "This reaction counts as unchecked, as the check had too few cases like it. On 20 measured enthalpies of splitting dimers (halides of Li, Na, K, Al, Ga, In, Sn and Fe, and Al2Me6), ωB97M-V is off by a mean of 5 kJ/mol (3.1%), and passes the marks that were set beforehand.", "check_of_the_search": "Of 139 random reactions that were searched again, with 2.5 times the effort and other random starts, 0 of 263 species and 2 of 32 saddles came out over 4 kJ/mol lower. The largest fall in a barrier was 41 kJ/mol (13%). The reaction enthalpies moved by a mean of 0.1 kJ/mol (0.04%). That leaves out 1 whose repeat hadn't ended.", "products_less_reactants": {"enthalpy_at_298_K_kJ_per_mol": {"ωB97M-V": 205.4, "PBE0-D3(BJ)": 193.8, "r²SCAN-D4": 196.2, "ωB97M(2)": 207.6, "CCSD(T)": 210.9}, "agreement": "The 5 values agree on its sign. They span 17 kJ/mol, or 8% of ωB97M-V's.", "its_parts_kJ_per_mol": {"ωB97M-V electronic energy": 212.4, "spin–orbit shift": -0.2, "PBE0-D3(BJ) zero-point energy": -8.1, "heating to 298 K": 1.4}, "PBE0-D3(BJ)_entropy_at_298_K_J_per_mol_K": 211, "ωB97M-V_Gibbs_energy_at_1_bar_kJ_per_mol": {"298 K": 143, "500 K": 101, "700 K": 61}, "D3(BJ)_dispersion's_part_of_PBE0's_value_kJ_per_mol": 38.7}, "ceilings_on_the_rate": {"method": "A rough ceiling, as no path was searched: the equilibrium constant, times the rate at which the two products would rejoin if every collision of hard spheres 5 Å across did so, and at most kT/h. A barrier to rejoining, a change of spin or the need to line up makes the real rate lower, perhaps by powers of ten. It's the forward rate alone, in the high-pressure limit, so a small molecule at a reactor's pressure can be far slower, and a surface far faster. The rates aren't checked against measurements, and an error of 10 kJ/mol changes one 8-fold at 300 °C. The methods share their entropies, whose error can be tenfold too, and isn't in the spread.", "200 °C": {"log10_of_the_rate_per_s": {"ωB97M-V": -2.4, "PBE0-D3(BJ)": -1.2, "r²SCAN-D4": -1.4, "ωB97M(2)": -2.7, "CCSD(T)": -3.1}, "spread_across_methods_in_powers_of_ten": 1.9, "in_ωB97M-V": {"set_by": "the products' parting", "ΔH_kJ_per_mol": 203, "log10_of_the_prefactor_of_exp(−ΔH/RT)_per_s": 19.9}}, "300 °C": {"log10_of_the_rate_per_s": {"ωB97M-V": 1.4, "PBE0-D3(BJ)": 2.5, "r²SCAN-D4": 2.3, "ωB97M(2)": 1.2, "CCSD(T)": 0.9}, "spread_across_methods_in_powers_of_ten": 1.6, "in_ωB97M-V": {"set_by": "the products' parting", "ΔH_kJ_per_mol": 201, "log10_of_the_prefactor_of_exp(−ΔH/RT)_per_s": 19.7}}, "400 °C": {"log10_of_the_rate_per_s": {"ωB97M-V": 4.1, "PBE0-D3(BJ)": 5.0, "r²SCAN-D4": 4.8, "ωB97M(2)": 3.9, "CCSD(T)": 3.7}, "spread_across_methods_in_powers_of_ten": 1.3, "in_ωB97M-V": {"set_by": "the products' parting", "ΔH_kJ_per_mol": 199, "log10_of_the_prefactor_of_exp(−ΔH/RT)_per_s": 19.6}}}, "species": [{"species": "[InMe2(NMe2)]2", "name": "(dimethylamido)dimethylindium dimer", "formula": "C8H24In2N2", "spin": "singlet", "starts_relaxed": {"by the learned potential": 64, "by DFT, until clearly higher": 3}, "in_PBE0-D3(BJ)": {"bonds_to_the_centre": [{"ligand": "Me", "count": 4, "distances_Å": {"In–C": 2.16}, "bond_order": 0.85, "relaxed_force_constant_N_per_m": 189, "ligand's_intrinsic_charge_e": -0.32}, {"ligand": "NMe2", "count": 2, "binds": "bridging", "distances_Å": {"In–N": [2.244, 2.244]}, "sum_of_those_bonds'_orders": 0.97, "ligand's_intrinsic_charge_e": -0.3}], "angles_degrees": {"C–In–C": [131], "C–In–N": [107, 109], "N–In–N": [85]}, "distance_between_the_centres_Å": 3.263, "bond_order_between_the_centres": 0.04, "centre's_charge_e": {"intrinsic": 0.95, "Bader": 1.38}, "dipole_moment_D": 0.42, "highest_filled_level_eV": -6.37, "orbital_gap_eV": 5.91, "zero_point_energy_kJ_per_mol": 806.0, "entropy_at_298_K_J_per_mol_K": 645, "strongest_harmonic_infrared_bands_[cm⁻¹,km/mol]": [[449, 174], [714, 250], [955, 157], [2981, 348], [3020, 143]], "atoms_Å": "In 0.000 0.000 0.000; C -2.143 0.022 0.267; H -2.401 0.339 1.278; H -2.562 -0.971 0.103; H -2.614 0.709 -0.437; C 1.210 -0.460 -1.728; H 1.011 -1.474 -2.077; H 0.987 0.229 -2.544; H 2.271 -0.380 -1.491; C 2.113 -1.729 1.499; N 0.858 -1.052 1.787; C -0.067 -1.984 2.415; H 1.970 -2.578 0.818; H 2.823 -1.046 1.029; H 2.584 -2.118 2.412; H -0.278 -2.846 1.766; H -1.015 -1.493 2.638; H 0.336 -2.383 3.356; In 1.139 0.854 2.936; C 3.223 1.038 3.465; H 3.861 0.891 2.593; H 3.430 2.025 3.880; H 3.492 0.294 4.216; C -0.652 1.152 4.104; H -0.720 2.185 4.450; H -0.658 0.501 4.978; H -1.540 0.934 3.508; C -0.172 2.951 1.023; N 0.795 1.865 0.962; C 2.025 2.340 0.345; H 0.206 3.799 1.611; H -1.101 2.613 1.483; H -0.412 3.337 0.023; H 2.474 3.164 0.915; H 2.764 1.539 0.287; H 1.852 2.705 -0.676"}}, {"species": "InMe2(NMe2)", "name": "(dimethylamido)dimethylindium", "formula": "C4H12InN", "spin": "singlet", "starts_relaxed": {"by the learned potential": 24, "by DFT, until clearly higher": 1}, "in_PBE0-D3(BJ)": {"bonds_to_the_centre": [{"ligand": "Me", "count": 2, "distances_Å": {"In–C": 2.149}, "bond_order": 0.86, "relaxed_force_constant_N_per_m": 194, "ligand's_intrinsic_charge_e": -0.3}, {"ligand": "NMe2", "count": 1, "distances_Å": {"In–N": 2.035}, "bond_order": 0.92, "relaxed_force_constant_N_per_m": 273, "ligand's_intrinsic_charge_e": -0.36}], "angles_degrees": {"C–In–C": [135], "C–In–N": [113]}, "centre's_charge_e": {"intrinsic": 0.97, "Bader": 1.32}, "dipole_moment_D": 0.87, "highest_filled_level_eV": -5.61, "orbital_gap_eV": 5.03, "zero_point_energy_kJ_per_mol": 398.9, "entropy_at_298_K_J_per_mol_K": 428, "strongest_harmonic_infrared_bands_[cm⁻¹,km/mol]": [[524, 70], [1009, 108], [1242, 70], [2950, 315], [2971, 132]], "atoms_Å": "In 0.000 0.000 0.000; C -0.781 -0.724 1.866; H -1.867 -0.795 1.845; H -0.488 -0.051 2.673; H -0.367 -1.711 2.081; C -0.877 0.668 -1.844; H -1.964 0.635 -1.805; H -0.563 1.692 -2.052; H -0.534 0.036 -2.664; C 2.863 -0.320 1.076; N 2.033 0.074 -0.028; C 2.801 0.526 -1.154; H 2.259 -0.661 1.920; H 3.494 0.508 1.435; H 3.546 -1.142 0.806; H 2.149 0.820 -1.980; H 3.429 1.395 -0.904; H 3.480 -0.256 -1.532"}}], "notes_on_the_results": {"remarks": ["The dimer is bridged by 2 NMe2."]}, "run_times": ["search over shapes, conformers and spins, with the learned potential OrbMol-v2, 2 runs (18 to 36 atoms): 88 to 802 s each on 4 vCPUs (AMD EPYC).", "PBE0-D3(BJ) relaxations and vibrations, in the DFT code (36 atoms): 1,156 s on 16 vCPUs (AMD EPYC).", "single points in four functionals, with PBE0's charges and bond orders, in the DFT code (36 atoms): 304 s on 16 vCPUs (AMD EPYC).", "PBE0-D3(BJ) relaxations and vibrations, in the DFT code (18 atoms): 143 s on 8 vCPUs (AMD EPYC).", "single points in four functionals, with PBE0's charges and bond orders, in the DFT code (18 atoms): 109 s on 8 vCPUs (AMD EPYC).", "PBE0 single points without and with spin–orbit coupling, in the DFT code (36 atoms): 42 s on 16 vCPUs (AMD EPYC).", "CCSD(T) in a triple-zeta basis, and MP2 in a quadruple-zeta one, in the DFT code (36 atoms): 80 s on one H200.", "PBE0 single points without and with spin–orbit coupling, in the DFT code (18 atoms): 22 s on 4 vCPUs (AMD EPYC).", "CCSD(T) in a triple-zeta basis, and MP2 in a quadruple-zeta one, in the DFT code (18 atoms): 296 s on 16 vCPUs (AMD EPYC)."]}